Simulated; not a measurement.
{"formula": "Ba2InGe", "space_group": "P2_1/m", "property": "Bader charges", "method": {"name": "r²SCAN, with Bader's analysis of the density", "program": "our DFT code", "known_error": "In our tests on over 100 crystals, our DFT code's and VASP's mean charges of an element differed by 0.01 e in the median, and by about 0.3 e at most, in perchlorates, where our DFT code's match a calculation with all the electrons."}, "notes": ["A Bader charge is not an oxidation state: in a salt it's usually smaller, and in an alloy it also counts how the atoms share the space.", "Our own script averages the atoms' charges, and gives any maximum of the density on a bond between two like atoms of a non-metal or metalloid to those atoms.", "The remaining notes are on the crystal's structure and ground state.", "r²SCAN can choose the wrong magnetic order, or give one to a crystal that really has none."], "caution": "The crystal's structure or ground state is in some doubt; see the notes after the results.", "values": {"mean_charges_e": {"Ba": 1.17, "In": -0.84, "Ge": -1.5}, "mean_basin_volumes_Å3": {"Ba": 33.1, "In": 42.3, "Ge": 41.3}}, "structure": {"cell": {"a": 6.889, "b": 4.576, "c": 9.978, "beta": 107.75}, "sites": [["Ba", "2e", 0.1944, 0.25, 0.4229], ["Ba", "2e", 0.7186, 0.25, 0.9378], ["In", "2e", 0.6469, 0.25, 0.2819], ["Ge", "2e", 0.1522, 0.25, 0.7849]], "relaxed_in": "r²SCAN", "starting_structure": "a calculated one from the Alexandria database"}, "ground_state": {"method": "r²SCAN", "program": "our DFT code", "energy_above_hull_meV_per_atom": 22, "magnetic_order": "antiferromagnetic"}, "notes_on_the_results": {"notes": ["The remaining notes are on the crystal's structure and ground state.", "In r²SCAN, a gap as narrow as this crystal's is often half the real one, or less."]}, "run_times": {"this_property": ["Our DFT code, r²SCAN single point with Bader charges (8 atoms, 140 k-points, spin-polarised): 40 s on 16 vCPUs (AMD EPYC)."]}}